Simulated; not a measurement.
{"formula": "CsScMo2O8", "space_group": "P-3m1", "property": "doping limits", "method": {"name": "r²SCAN supercells of the charged native defects, at one k-point, corrected for their size, and set against HSE06's band edges", "program": "VASP 6.6.1, with our DFT code for the band edges and the permittivity, and pydefect 0.10.1 for the correction", "known_error": "Where two crystals' limits differed by 0.75 eV or more, the one with the lower value had reached the higher measured carrier density in 26 of 26 p-type pairs, mostly against three oxides, and 36 of 47 n-type ones, and in wide gaps the limits can be too hopeful by 0.7 eV or more."}, "notes": ["The limits are from vacancies of Cs, Sc, Mo and O; the vacancy of a whole MoO₄ ion; interstitial Cs, Sc, Mo and O; the antisites O on Cs, O on Sc, O on Mo, Cs on O, Sc on O, Sc on Cs, Mo on O, Mo on Cs, Mo on Sc and Sc on Mo. Net charges are in brackets, with any spin. With its electrons paired, each is taken at its usual charges, or, if it has none, at growing charges of both signs, up to one that is too great for it, and beyond 4 only as far as its ions' full charges lead. Unpaired electrons are tried where one of those states has a level for them. A listed state needn't be the defect's stable one anywhere in the gap, and at a high charge may include carriers that the host traps beside it. No molecular ion was calculated as an interstitial. The supercell has 48 atoms, and its images lie 10.0 Å apart. There, at one mean-value k-point, away from Γ, VASP relaxed 112 defect structures with PBEsol, and then, with r²SCAN, each defect's best at each charge that it held. A relaxation stops, often at its first step in the second functional, once it is predicted to gain under 4 meV more in the first or 8 meV in the second, and that gain is counted. One that runs out of steps may have up to 50 meV left. The size correction (after Kumagai and Oba) uses a static permittivity of 5.5 to 8.4 by axis.", "A limit is the Fermi level at which the first of these native defects costs nothing, and says nothing of whether a dopant dissolves or is shallow.", "Aligned by the mean electrostatic potential, HSE06's valence-band top lies 0.69 eV below r²SCAN's, and its conduction-band bottom 0.39 eV above r²SCAN's, whose gap is 4.13 eV with the supercell's settings. HSE06 can make a gap this wide too narrow, and both limits too hopeful. In our tests the limits were up to 0.7 eV too hopeful in main-group oxides and nitrides, and the gaps fell shortest in salts, while those of titanates and a tantalate were about right. The chemical potentials are bounded by the crystal's competing phases, calculated in our DFT code with r²SCAN at 0 K, and by O₂ at 1000 K and 1 bar, with free energies from CODATA and the NIST-JANAF tables. Any lower form of its own formula is ignored.", "The remaining notes are on the crystal's structure and ground state.", "In a wide-gap oxide of Ti, V, Nb, Ta, Mo or W, the gap in r²SCAN is typically 0 to 15% below the measured edge of absorption, by our tests."], "structure": {"cell": {"a": 5.837, "c": 8.083}, "sites": [["Cs", "1a", 0, 0, 0], ["Sc", "1b", 0, 0, 0.5], ["Mo", "2d", "1/3", "2/3", 0.2777], ["O", "2d", "1/3", "2/3", 0.0646], ["O", "6i", 0.1662, 0.8338, 0.3464]], "relaxed_in": "r²SCAN", "starting_structure": "a calculated one from the Materials Cloud three-dimensional crystals database, as copied in the data set Massive Atomic Diversity"}, "values": {"host_band_gap_eV": 5.21, "p_type_limit_above_valence_band_eV": null, "n_type_limit_below_conduction_band_eV": null, "growth_for_these_limits": "the best for each doping"}, "ground_state": {"method": "r²SCAN", "program": "our DFT code", "energy_above_hull_meV_per_atom": 0, "magnetic_order": "none"}, "notes_on_the_results": {"notes": ["p-type limit: not settled, since the whole cell rearranged around one form of Cs on O (3+), which might pin first. The structures that did settle put it at 1.63 eV or more, counted from the valence-band top into the gap. With the Fermi level at that value, interstitial Cs (+) and Mo on Sc (2+, spin 1/2) cost nothing. This is with chemical potentials, counted from the elements at 0 K, of −3.68 eV for Cs, −8.32 eV for Sc, −5.17 eV for Mo and −1.10 eV for O, in equilibrium with O₂ gas at 1000 K and 1 bar and solid Sc₂Mo₃O₁₂ from the Materials Project.", "In that growth, with the Fermi level at the valence-band top, the formation energies, in the order in which the donors would pin it, are −1.63 eV for interstitial Cs (+), −3.26 eV for Mo on Sc (2+, spin 1/2), −4.85 eV for Mo on Sc (3+), −3.12 eV for the MoO₄ vacancy (2+), −3.03 eV for the O vacancy (2+), −0.65 eV for Cs on O (2+, spin 1/2), −0.76 eV for Cs on O (3+), −0.13 eV for the O vacancy (+, spin 1/2), 0.51 eV for Sc on O (3+), 3.30 eV for Mo on O (3+, spin 1/2), 1.37 eV for the MoO₄ vacancy (+, spin 1/2), 7.27 eV for O on Mo (4+), 1.93 eV for Cs on O (+), 3.89 eV for Sc on O (2+, spin 1/2), 7.48 eV for O on Mo (3+, spin 1/2), 5.48 eV for Mo on O (2+), 3.48 eV for O on Cs (+), 7.76 eV for O on Mo (2+), 7.23 eV for Sc on O (+, spin 1), 8.37 eV for O on Sc (+), 8.50 eV for Mo on O (+, spin 1/2) and 8.56 eV for O on Mo (+, spin 1/2). For interstitial Sc (3+), interstitial Mo (6+), O on Cs (2+), a lower form of O on Sc (+), O on Sc (3+), a lower form of O on Mo (2+), a lower form of O on Mo (4+), a lower form of Sc on O (+, spin 1), a lower form of Sc on O (3+), Sc on O (5+), a lower form of Sc on O (2+, spin 1/2), Sc on O (4+), Sc on Cs (2+), a lower form of Mo on O (2+), Mo on O (4+), Mo on O (6+), Mo on O (8+) and Mo on Cs (5+) there is only a rough estimate from PBEsol, by which each would pin the Fermi level later. Interstitial Cs (+) has 7 O at 2.74 to 3.02 Å.", "n-type limit: not settled, since the atoms didn't settle around one form of O on Cs (3−), which might pin first. The structures that did settle put it at −0.13 eV or more, counted from the conduction-band bottom into the gap. Only with the Fermi level at that value would the Cs vacancy (−) cost nothing. This is with chemical potentials, counted from the elements at 0 K, of −2.20 eV for Cs, −5.67 eV for Sc, −1.03 eV for Mo and −2.65 eV for O, in equilibrium with solid MoO₂ from the Materials Project, solid Sc₂O₃ from the Materials Project and solid Cs₂MoO₄ from the Materials Project.", "In that growth, with the Fermi level at the conduction-band bottom, the formation energies, in the order in which the acceptors would pin it, are 0.13 eV for the Cs vacancy (−), 0.31 eV for interstitial O (2−), 0.68 eV for the Sc vacancy (3−), 2.95 eV for Sc on Mo (3−), 2.50 eV for O on Cs (2−, spin 1/2), 4.30 eV for O on Cs (3−), 3.62 eV for Sc on Mo (2−, spin 1/2), 3.93 eV for the Sc vacancy (2−, spin 1/2), 2.00 eV for interstitial O (−, spin 1/2), 8.12 eV for Sc on O (3−, spin 1), 6.72 eV for Mo on O (2−, spin 1), 4.00 eV for O on Cs (−), 12.58 eV for O on Mo (2−), 6.52 eV for Mo on O (−, spin 1/2) and 14.04 eV for O on Mo (−, spin 1/2). Where a defect costs more at a greater charge, by these energies it never takes that charge with the Fermi level in the gap. For the Mo vacancy (6−), O on Sc (−), O on Sc (3−), O on Sc (5−), O on Mo (4−), O on Mo (6−), O on Mo (3−), Sc on O (−), Sc on O (2−) and Mo on O (3−) there is only a rough estimate from PBEsol, by which each would pin the Fermi level later. Around the Cs vacancy (−), its 12 nearest O (at first 3.27 to 3.41 Å away) move about 0.05 Å outwards.", "O on Cs (3+) is left out, since it doesn't hold that charge here, and takes electrons from the valence band or from distant atoms. O on Mo (8−), Cs on O (−), Sc on O (4−) and Mo on O (4−) are left out, since each doesn't hold that charge here, and gives electrons to the conduction band or to distant atoms. Whether a defect holds a charge was tested only in PBEsol or r²SCAN, so a state that is left out might be held with the Fermi level between r²SCAN's band edge and HSE06's. One of the runs for Sc on O (3−, spin 1) gave no usable energy, so a cheaper form may have been missed. A hole or an electron in a wide orbital that is made of a band's own states is taken to move with that band's edge from r²SCAN to HSE06. The formation energies above include that change, which is 0.39 eV for Sc on O (3−, spin 1)."]}, "run_times": {"this_property": ["Our DFT code, r²SCAN single point (12 atoms, 48 k-points): 6 s on 4 vCPUs (AMD EPYC).", "Our DFT code, HSE06 single point (12 atoms, 36 k-points): 18 s on 16 vCPUs (AMD EPYC).", "Our DFT code, r²SCAN single point with band energies (12 atoms, 100 k-points, bands at 4 k-points): 7 s on 4 vCPUs (AMD EPYC).", "Our DFT code, r²SCAN DFPT Γ-point phonons, permittivity and Born charges with their ground state (12 atoms, 48 k-points, further k-points of its own for the field's response): 25 s on 16 vCPUs (AMD EPYC).", "pydefect, finite-size charge corrections, 155 runs: 2 to 7 s each on 4 vCPUs, summing to 6.8 min.", "Its runs, timed or not, include those on the perfect crystal, and any on an element, but not those behind its hull of competing phases."]}}